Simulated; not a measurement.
{"formula": "VF5", "space_group": "P2_12_12_1", "property": "relaxed structure and formation energy", "method": {"name": "r²SCAN+rVV10", "program": "dft", "known_error": "On crystals of molecules or chains in our tests, it missed measured formation enthalpies by 0.07 eV per atom and volumes by 3% on average; but in 131 F-rich crystals, r²SCAN+rVV10, mostly without a U, made every volume smaller than the measured one, by 6% on average. Its competing phases and elements may have used any of our builds. Put on one zero, their energies agreed within 0.13 meV per atom in nine of ten, but about one magnetic run in fifty ended in another state."}, "notes": ["DFT took every step of the relaxation. No distortion of lower symmetry was looked for, except any that an order of spins or orbitals brings, so the crystal may be unstable against one.", "The hull is built from a list of measured and predicted phases of these elements, in the same method. Most of those were relaxed by a learned potential and then loosely by DFT, which in a few left the potential's cell as it was.", "In our tests the cohesive energies of 22 transition metals missed by 0.4 eV per atom on average, and a compound carries its elements' errors in proportion.", "A label such as F1 counts that element's sites, in the structure's order.", "The formation energy is relative to bcc V and F₂ molecules.", "The gap of a halide in r²SCAN+rVV10 is typically 25 to 35% too narrow, by our tests."], "caution": "Some of these results are doubtful; see the notes after them.", "structure": {"cell": {"a": 4.721, "b": 5.187, "c": 12.226}, "sites": [["V", "4a", 0.2781, 0.1272, 0.3934], ["F", "4a", 0.0308, 0.814, 0.0382], ["F", "4a", 0.1307, 0.8644, 0.4582], ["F", "4a", -0.0998, 0.5936, 0.2265], ["F", "4a", -0.0797, 0.0299, 0.8559], ["F", "4a", 0.0946, 0.5672, 0.8642]], "relaxed_in": "r²SCAN+rVV10", "before_relaxation": {"source": "a calculated one from the Materials Project", "space_group": "P2_12_12_1", "cell": {"a": 4.879, "b": 5.377, "c": 13.057}, "sites": [["V", "4a", 0.1885, 0.1065, 0.4053], ["F", "4a", 0.0206, 0.8446, 0.0025], ["F", "4a", 0.0704, 0.886, 0.4923], ["F", "4a", 0.1027, 0.5994, 0.1694], ["F", "4a", 0.1196, 0.0917, 0.8328], ["F", "4a", 0.1942, 0.6168, 0.8518]]}}, "values": {"formation_energy_eV_per_atom": -2.949, "energy_above_hull_meV_per_atom": 0, "cohesive_energy_eV_per_atom": 4.51, "band_gap_eV": 3.46, "gap_is_direct": true, "least_direct_gap_eV": 3.46, "density_g_per_cm3": 3.24, "volume_Å3_per_atom": 12.47, "magnetic_order": "none", "dimensions_of_bonding": 1, "is_polar": false, "nearest_neighbours_Å": {"V–F": 1.7}, "neighbours": {"V": "6 F at 1.70 to 2.01 Å [VF₆ octahedron, uneven bonds, angles 83 to 98°]", "F1": "2 V at 1.94 and 2.01 Å (142° apart)", "F2": "1 V at 1.72 Å", "F3": "1 V at 1.70 Å", "F4": "1 V at 1.70 Å", "F5": "1 V at 1.73 Å"}, "shortest_distances_of_other_pairs_Å": {"V–V": 3.74}, "lowest_mixture_of_other_formulas": [{"formula": "V2F9", "space_group": "Cmcm", "share_of_atoms": 0.917, "formation_energy_eV_per_atom": -2.991, "structure_is_from": "the Materials Project"}, {"formula": "F2", "space_group": "Cmce", "share_of_atoms": 0.083, "formation_energy_eV_per_atom": -0.092, "structure_is_from": "the Materials Project"}], "energy_above_that_mixture_meV_per_atom": -200}, "measured": ["Measured on VF5 (orthorhombic, Pnma): formation enthalpy -1481 kJ/mol.", "Measured on VF5 (orthorhombic, Pnma): formation enthalpy -1481 kJ/mol, or -2.558 eV/atom.", "Measured on VF5 (Pnma): volume 14.16 Å³/atom (diffraction)."], "notes_on_the_results": {"notes": ["The crystal's relaxation moved far from the starting structure.", "Through its 6 F, V shares corners with 2 V (V–F–V 142°).", "The strongest bonds, judged by their lengths, form chains, and the shortest contact between those is F–F at 2.70 Å.", "Another structure of this formula, a measured one (COD 1533109) in space group Pnma, is level with the crystal, and its volume is about 4% larger.", "No moments survive from a start with parallel spins.", "The band gap is direct, at a point near k = (0.01, 0.12, 0.02). The valence bands are as high at a point near k = (0.25, 0.17, 0), to within 0.01 eV. The conduction bands are as low at Γ, to within 0.01 eV. Here k is in the reciprocal axes of the conventional cell."]}, "run_times": {"relaxation_and_ground_state": ["The learned potential PET-OMat, first guess at the structure, which DFT may not use (24 atoms): 9 s on 4 vCPUs (AMD EPYC).", "r²SCAN+rVV10 single point, 2 runs (24 atoms, spin-polarised): 34 s (32 k-points) and 36 s (24 k-points) on 4 vCPUs (AMD EPYC).", "r²SCAN+rVV10 relaxation, 7 runs (24 atoms): from 9 s (32 k-points, 2 steps) to 33 s (24 k-points, 15 steps) on 16 vCPUs (AMD EPYC), summing to 1.7 min.", "r²SCAN+rVV10 single point with band energies, 3 runs (24 atoms, 32 k-points): from 8 s (bands at 17 k-points) to 17 s (bands at 67 k-points) on 16 vCPUs (AMD EPYC), summing to 40 s.", "Together these used 43 vCPU-minutes."]}}